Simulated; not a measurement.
{"formula": "ZrZnAl", "space_group": "P6_3/mmc", "property": "optical response and colour of a metal", "method": {"name": "r²SCAN", "program": "dft", "known_error": "In our tests on 21 metals, its reflectance near 633 nm missed the measured one by 4 percentage points in the median, but by 19 to 28 in copper, TiN and AuAl₂, and in an earlier test by 38 in VN."}, "notes": ["The spectrum is that of independent particles, without local fields or spin–orbit coupling. The free electrons' damping isn't calculated, but taken as 0.1 eV. The transitions between bands are smeared by 0.1 eV, and their lifetimes, which would smooth peaks and dips, are left out.", "A reflectance is a flat surface's at normal incidence, and the colour is that of its mirror reflection in daylight. They and ε are means over polarisations. The film is free-standing and has that mean ε, and the sunlight is AM1.5G. The sphere is far smaller than the wavelength, and a value for a range is a mean over photon energy.", "The lowest plasmon is taken as the first energy at which ε₁ rises through zero with an ε₂ under 2, or under 5 if that zero is sharp. The strongest peak of energy loss can lie far higher. Over 8 eV ε₁ often grazes zero, so the plasmon can be many eV wide, and another zero could have counted. Its energy hasn't been tested against measurement."], "values": {"unscreened_plasma_energy_of_free_electrons_eV": 4.08, "least_unscreened_plasma_energy_over_polarisations_eV": 2.87, "polarisation_of_plasmon_and_onset": "along c", "lowest_plasmon_eV": 15.86, "interband_onset_eV": null, "reflectance_percent": {"450 nm": 42, "550 nm": 47, "633 nm": 50, "650 nm": 51}, "permittivity_at_633_nm": {"ε1": 3.6, "ε2": 19}, "interband_ε2": {"0.5 eV": 16, "0.75 eV": 18, "1 eV": 21, "1.25 eV": 21, "1.5 eV": 20, "2 eV": 18, "3 eV": 13, "5 eV": 12}, "colour_CIELAB": {"L*": 74, "a*": 1, "b*": 5, "C*": 6}, "sunlight_absorbed_by_an_opaque_piece_percent": 49, "daylight_through_a_10_nm_film_percent": 28, "width_of_hyperbolic_range_eV": 0.0, "absorption_of_a_small_sphere_in_water_um2_per_um3": {"400 to 700 nm": 14, "700 to 1350 nm": 5.4}, "mean_interband_ε2_from_800_to_2500_nm": 20}, "structure": {"cell": {"a": 4.325, "c": 6.453}, "sites": [["Zr", "2a", 0, 0, 0], ["Zn", "2c", "1/3", "2/3", 0.25], ["Al", "2d", "1/3", "2/3", 0.75]], "relaxed_in": "r²SCAN", "starting_structure": "a calculated one from the Alexandria database"}, "ground_state": {"method": "r²SCAN", "program": "dft", "energy_above_hull_meV_per_atom": 15, "magnetic_order": "none"}, "notes_on_the_results": {"notes": ["The free electrons' plasma energy is 4.08 eV (2.9 across c and 5.8 along c). The plasmon is given for light polarised along c, where the crystal conducts best. That polarisation's ε₁ first rises through zero at 1.20 eV, but with an ε₂ of 20 that is too damped to count as a plasmon. The lowest zero that is sharp, or has little loss, is the plasmon at 15.86 eV.", "Up to 8 eV, the mean ε₂ of the transitions between bands has local peaks of 21 at 1.2 eV and 18 at 4.2 eV. For light polarised along c, the ε₂ of the transitions between bands is already over 1 at 0.3 eV, the lowest energy that is looked at, so no onset is given. A clear window, in which it stays under 1 just above the plasmon, is looked for only where the plasmon lies under 5 eV.", "At 633 nm, by axis, ε is 6.1 + 19i across c and −1.4 + 19i along c. Depending on the polarisation, it reflects 48% across c and 54% along c, a contrast of 6 points.", "The absorption of a small sphere of it in water has no strong, clear peak between 0.5 and 5 eV, but rises to 43 μm² per μm³ by 5 eV. The sphere's plasmon needs ε₁ near −3.5 and a small ε₂.", "From 0.51 eV to 1.19 eV, ε₁ is negative for one polarisation and positive for another, and that is the widest of several such stretches. But to count as hyperbolic it has to be larger in size than ε₂ in both, and no such range is 0.05 eV wide. Within that stretch it comes nearest at 0.89 eV, where ε is 13 + 25i across c and −13 + 18i along c.", "The remaining notes are on the crystal's structure and ground state.", "The crystal lies 15 meV per atom above another structure of this formula, one built by analogy with a form of HfZnAl, in space group Imma."]}, "run_times": {"this_property": ["r²SCAN single point with independent-particle optics (6 atoms, 700 k-points, 70 bands, k·p interpolation between the k-points): 35 s on 4 vCPUs (AMD EPYC)."]}}